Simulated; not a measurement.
{"formula": "NiNF", "space_group": "P-3m1", "property": "magnetic ground state among collinear orders", "method": {"name": "r²SCAN+rVV10", "program": "dft", "known_error": "On insulators without a U in our tests, it told rightly whether a magnet has a net moment or is an antiferromagnet in 124 of 135, missed measured ordered moments by 0.4 μB on average, and gave an order to 9 of 22 that really have none. Its competing phases and elements may have used one too. Put on one zero, their energies agreed within 0.13 meV per atom in nine of ten, but about one magnetic run in fifty ended in another state."}, "notes": ["The moments are spins alone, and a site's is that within a sphere whose radius is about 0.4 of its atom's shortest bond.", "Without a U, the gap in r²SCAN+rVV10 of a compound with moments on an open d shell can be several times too narrow."], "caution": "Some of these results are doubtful; see the notes after them.", "structure": {"cell": {"a": 2.982, "c": 7.611}, "sites": [["Ni", "2d", "1/3", "2/3", 0.2142], ["N", "2c", 0, 0, 0.082], ["F", "2d", "1/3", "2/3", 0.6471]], "relaxed_in": "r²SCAN+rVV10", "starting_structure": "a calculated one from the Alexandria database"}, "values": {"magnetic_order": "ferromagnetic", "kind_of_order_is_decided_in_this_method": false, "net_moment_μB_per_formula_unit": 1.0, "magnetisation_T": 0.4, "site_moments_μB": {"Ni": 1.21, "N": -0.12, "F": 0.09}, "list_of_orders": [{"order": "spins opposed in none of the Ni–Ni pairs at 2.98 Å, none at 3.69 Å and all at 4.68 Å", "energy_meV_per_magnetic_atom": -0.2}, {"order": "parallel spins", "energy_meV_per_magnetic_atom": 0}, {"order": "spins opposed in 2/3 of the Ni–Ni pairs at 2.98 Å, 2/3 at 3.69 Å and 1/3 at 4.68 Å", "energy_meV_per_magnetic_atom": 91}, {"order": "spins opposed in 2/3 of the Ni–Ni pairs at 2.98 Å, 2/3 at 3.69 Å and 2/3 at 4.68 Å", "energy_meV_per_magnetic_atom": 91}]}, "ground_state": {"method": "r²SCAN+rVV10", "program": "dft", "energy_above_hull_meV_per_atom": 152}, "notes_on_the_results": {"notes": ["By their coarse meshes of k-points, the list's energies can be several meV off.", "The magnetic order is undecided, since the lowest states are too close to rank with confidence. One of them has opposed spins and no net moment, and the values are for another.", "No state is clearly lower than this one, of those found from ten collinear starts. The list's distances and energies, per Ni, are from rougher runs with fewer k-points, on the structure relaxed from parallel spins. With the full k-points, and relaxed only where that promised a gain, the best other state lies 0.2 meV per Ni lower. That is so slight that parallel spins are shown by convention. The gap depends on the order: in r²SCAN+rVV10 and on the same k-points, another state, with opposed spins and no net moment, has a gap that is 0.08 eV wider. The list leaves out further states, from +146 up. In the list, the state at +91 is a metal."]}}